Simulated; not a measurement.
{"material": "rutile TiO₂ with 1 In for Ti and 1 P for Ti in 16 formula units, in the lowest arrangement found, stress-free", "wanted": "its permittivity, soft modes and gap, as a capacitor's dielectric", "series": ["rutile TiO₂ with 1 M for Ti and 1 P for Ti in 16 formula units, in the lowest arrangement found, stress-free: M changes", "rutile TiO₂ with n times 1 In for Ti and 1 P for Ti, in the lowest arrangement found, stress-free: the share changes", "rutile TiO₂ with 1 In for Ti in 16 formula units, made neutral, in the lowest arrangement found, stress-free: what makes it neutral changes", "rutile TiO₂ with 1 In for Ti and 1 M for Ti in 16 formula units, in the lowest arrangement found, stress-free: M changes"], "method": "Plane-wave PAW DFT in VASP 6.6.1 (a patched build, r10), at 0 K and without spin, in a neutral periodic cell, Ti₁₄InPO₃₂. It has a cutoff of 600 eV, mostly the GW potentials, a correction for Pulay stress, and 8 k-points, moved a quarter of a step off Γ. The learned potential PET-MAD relaxed all 6 distinct arrangements of the added and missing atoms. It then searched for distortions from 190 shaken starts, and PBEsol relaxed its lowest 6 minima and went on from the lowest. The arrangements had two searches, of which the second and longer favoured symmetric ones, and replaced the first only if PBEsol put it 3 meV per formula unit lower. Each functional relaxed the atoms and the lattice itself, and went on downhill wherever a vibration at Γ was unstable, alone or with a strain, whose stiffness was taken from the learned potential. So only distortions with this cell's period were tried. Force constants are by central differences: along all 141 directions in PBEsol, and along the soft and polar ones (20 in r²SCAN+rVV10 and 22 in the LDA) in the others, with PBEsol's between the rest. Optical permittivities and Born charges are by perturbation theory, which VASP doesn't have for meta-GGAs. So each permittivity that is labelled r²SCAN+rVV10 has that functional's structure and forces, but PBEsol's optical part and Born charges on that structure. For fields of 1 MV/cm, the atoms are relaxed at fixed strain under the field's forces on their zero-field Born charges, with the symmetry that the field leaves. Gaps are on a finer mesh through Γ. A hybrid's is for the r²SCAN+rVV10 structure, as PBEsol's gap there plus the hybrid's change from it on a coarse mesh. The dielectric-dependent hybrid is PBE0 with its share of exact exchange set to 1 over PBEsol's mean optical permittivity there.", "definitions": "Permittivities are relative and at fixed strain, for one domain with classical ions at 0 K, and have no part from moving walls, hopping defects or carriers. a, b and c are the conventional axes of the ideal rutile structure, as this cell deforms them. Where it shears them, values along a, b and c are along the three perpendicular directions that lie nearest to them. A mean is a third of the trace. A numerical range is for every force constant being 0.1 eV/Å² stiffer or softer, and a permittivity is given as over a value where a direction that carries a dipole is too flat to resolve. The permittivity between two fields is the change in electric displacement over the change in field, each applied to the relaxed cell. An axis's soft mode is the lowest transverse vibration that gives at least a tenth of the ions' permittivity along it, or else the one that gives most. Where several give about a tenth, a slight change in the forces can change which that is. A negative frequency is an imaginary one. A polar distortion is one that allows a polarisation which the ions on their ideal sites wouldn't, and may be only a dopant's off-centring. Shifts are from the nearest ideal sites, less the anions' mean shift. Their polarisation has no part from the electrons, and includes that of the atoms that move around a dopant or vacancy, which isn't ferroelectricity. Space groups hold within 0.012 Å, and coordinations are Hoppe's effective ones. A cell's framework is the bonds of the cations on Ti's sites, up to 1.3 times each one's mean length. The cell counts as its phase while it keeps most of the ideal framework's bonds, gains few others, and keeps roughly its shape, so it may be tilted, distorted, or rebuilt around a dopant.", "known_errors": ["Against measurements, where the first method is judged by marks that were set beforehand. In these checks alone, a cell with any polar distortion counts as having a 1/ε of 0, since none of the measured crystals is ferroelectric.", "1/ε of rutile, anatase, SnO₂ and GeO₂ at room temperature, in r²SCAN+rVV10, PBEsol and the LDA: 7 values are off by a mean 27%, 31% and 21%, or with signs −23%, −31% and −19% (mark 20%). That misses.", "1/ε of rutile, titanates and BaZrO₃ under 50 K, in r²SCAN+rVV10, PBEsol and the LDA: 6 values are off by a mean 32%, 49% and 31%, or with signs −27%, −49% and −2.7% (mark 20%). That misses.", "1/ε between undoped oxides or their axes, in r²SCAN+rVV10, PBEsol and the LDA: 20 changes are off by 23%, 24% and 26% of their mean size (mark 50%); the sign is right in 20, 20 and 20 of 20 (mark 80%). That passes. Scored again afterwards, with each polar cell's own permittivity: 20 changes are off by 24%, 26% and 26% of their mean size; the sign is right in 20, 19 and 20 of 20.", "1/ε with doping or alloying, in rutile, perovskites and MgO, where Al in rutile has only a sign, in r²SCAN+rVV10, PBEsol and the LDA: 7 changes are off by 132%, 122% and 136% of their mean size (mark 50%); the sign is right in 8, 5 and 7 of 10 (mark 80%). That misses. Scored again afterwards, with each polar cell's own permittivity: 7 changes are off by 62%, 72% and 63% of their mean size; the sign is right in 8, 6 and 7 of 10.", "SrTiO₃'s permittivity between ±1 MV/cm at room temperature, from a fit that is probably extrapolated, and which of two directions in rutile a field lowers more, in r²SCAN+rVV10, PBEsol and the LDA: 1 value is off by 39%, 54% and 17%, or with signs 39%, 54% and 17% (mark 30%); the sign is right in 1, 1 and 1 of 1 (mark 100%). That misses.", "Undoped oxides' soft modes at room temperature, in r²SCAN+rVV10, PBEsol and the LDA: 11 values are off by a mean 17%, 27% and 15%, or with signs −14%, −27% and −9% (mark 15%). That misses.", "Undoped oxides' lattice constants at room temperature, in r²SCAN+rVV10, PBEsol and the LDA: 12 values are off by a mean 0.2%, 0.3% and 1.2%, or with signs −0.2%, −0.3% and −1.2% (mark 0.5%). That passes.", "Undoped oxides' optical permittivity, which for the first method is PBEsol's on its structure, in r²SCAN+rVV10, PBEsol and the LDA: 7 values are off by a mean 15%, 16% and 15%, or with signs 15%, 16% and 15% (mark 10%). That misses.", "Undoped oxides' gaps, mostly optical ones, in HSE06, the dielectric-dependent hybrid, r²SCAN+rVV10, PBEsol and the LDA: 18 values are off by a mean 8%, 6%, 29%, 42% and 40%, or with signs −2.6%, 3.0%, −29%, −42% and −40% (mark 10%); 11 changes are off by 38%, 20%, 38%, 48% and 43% of their mean size (mark 50%); the sign is right in 10, 11, 10, 9 and 10 of 11 (mark 80%). That passes.", "Undoped rutile TiO₂ is much too soft here. Its permittivity in r²SCAN+rVV10 is about 270 along a and 440 along c, against a measured 90 and 167 at room temperature, and 115 and 251 at 4 K (Samara and Peercy). So it probably turns polar too readily with strain or dopants. In PBEsol even the stress-free crystal distorts, by its vibration at (½, ½, ¼), which the real one doesn't.", "A ferroelectric cell's permittivity is that of one frozen domain. So a dopant or strain that makes it more polar can lower it here, and yet raise it at room temperature, by bringing the Curie point nearer. No such permittivity has a check against measurements.", "A finer k-mesh moved a soft mode's force constant by up to 0.1 eV/Å² in rutile, anatase and SrTiO₃, which is about 3% of a permittivity of 100, and 30% of one of 1,000. Equivalent axes can differ by as much. Four cases were repeated whole on finer meshes, which moved their gaps by under 1%.", "In the first 63 repeats in Quantum ESPRESSO, with other potentials, PBEsol's 1/ε differed by a median 3%. Soft crystals differed more: KTaO₃'s permittivity was about 330 here and 2,500 there, and BaO's 109 and 75.", "A doped cell is one arrangement, and not an average over them. So the arrangement, and the cell's shape, can decide the sign of a change, and of a trend with the share.", "The learned potential slightly favours polar forms. Of the first 135 cells that were searched again from another seed, two ended lower, by 1 and 4 meV per formula unit. "], "doubts": ["Some of these results are doubtful; see the notes after them."], "static_permittivity_along_a_b_c": {"r²SCAN+rVV10": [239, 239, 145], "PBEsol": [144, 144, 178], "LDA": [156, 156, 139]}, "mean_static_permittivity": {"r²SCAN+rVV10": 208, "PBEsol": 155, "LDA": 150}, "principal_static_permittivities": {"r²SCAN+rVV10": [113, 143, 367], "PBEsol": [127, 128, 211], "LDA": [99.0, 138, 214]}, "optical_permittivity_along_a_b_c": {"PBEsol on the r²SCAN+rVV10 structure": [6.7, 6.7, 8.08], "PBEsol": [6.62, 6.62, 8.02], "LDA": [6.79, 6.79, 8.12]}, "along c (the most polarisable axis in PBEsol)": {"static_permittivity's_numerical_range": {"r²SCAN+rVV10": [140, 151], "PBEsol": [169, 188], "LDA": [134, 143]}, "permittivity_between_fields_of_±1_MV_per_cm": {"r²SCAN+rVV10": 146, "PBEsol": 169, "LDA": 135}, "polarisation_gained_in_each_field_uC_per_cm2": {"r²SCAN+rVV10": [14.06, 11.6], "PBEsol": [15.78, 14.04], "LDA": [12.48, 11.29]}, "energy_stored_in_each_field_J_per_cm3": {"r²SCAN+rVV10": [7.18, 5.6], "PBEsol": [7.96, 6.65], "LDA": [6.25, 5.48]}}, "soft_mode_along_a_b_c_per_cm": {"r²SCAN+rVV10": [46, 46, 108], "PBEsol": [67, 67, 89], "LDA": [60, 60, 137]}, "its_share_of_the_ions'_permittivity": {"r²SCAN+rVV10": [0.58, 0.58, 0.12], "PBEsol": [0.18, 0.18, 0.14], "LDA": [0.4, 0.4, 0.16]}, "the_cell's_lowest_and_highest_optical_vibration_per_cm": {"PBEsol": [67, 876]}, "gap_eV": {"r²SCAN+rVV10": 2.19, "PBEsol": 1.86, "LDA": 1.77, "HSE06": 3.37, "dielectric-dependent hybrid": 3.09}, "dielectric-dependent_hybrid's_share_of_exact_exchange": 0.14, "space_group": {"r²SCAN+rVV10": "Cm, with a polar distortion", "PBEsol": "Cm, with a polar distortion", "LDA": "Cm, with a polar distortion"}, "a_b_c_A": {"r²SCAN+rVV10": [4.594, 4.594, 2.952], "PBEsol": [4.604, 4.604, 2.943], "LDA": [4.555, 4.555, 2.923]}, "angles_deg": {"r²SCAN+rVV10": [89.9, 89.9, 89.1], "PBEsol": [89.8, 89.8, 89.1], "LDA": [89.9, 89.9, 89.3]}, "volume_per_formula_unit_A3": {"r²SCAN+rVV10": 31.14, "PBEsol": 31.19, "LDA": 30.32}, "mean_polar_shift_of_Ti_along_a_b_c_A": {"r²SCAN+rVV10": [-0.025, -0.025, -0.012], "PBEsol": [-0.034, -0.034, -0.02], "LDA": [-0.01, -0.01, -0.015]}, "polarisation_of_the_ions'_shifts_by_formal_charges_uC_per_cm2": {"r²SCAN+rVV10": 12.7, "PBEsol": 15.4, "LDA": 8.7}, "what_explains_them_in_r²SCAN+rVV10": {"by_element": {"Ti": {"mean_bond_A": 1.949, "shortest_bond_A": 1.826, "coordination": 5.8, "largest_shift_A": 0.14, "mean_PBEsol_born_charge_along_a_b_c_e": [5.89, 5.89, 7.4]}, "P": {"mean_bond_A": 1.662, "shortest_bond_A": 1.593, "coordination": 4.9, "largest_shift_A": 0.36, "mean_PBEsol_born_charge_along_a_b_c_e": [5.52, 5.52, 5.53]}, "In": {"mean_bond_A": 2.118, "shortest_bond_A": 2.086, "coordination": 6.0, "largest_shift_A": 0.07, "mean_PBEsol_born_charge_along_a_b_c_e": [3.8, 3.8, 3.92]}, "O": {"largest_shift_A": 0.38, "mean_PBEsol_born_charge_along_a_b_c_e": [-2.87, -2.87, -3.53]}}, "framework's_bonds": {"ideal": 96, "lost": 1, "new": 0}, "valence_edge": {"over_the_mean_potential_at_the_oxygen_cores_eV": 122.79, "elements'_shares": {"O": 0.97}}, "conduction_edge": {"over_the_mean_potential_at_the_oxygen_cores_eV": 124.98, "elements'_shares": {"Ti": 0.95}}}, "changes": {"from": "rutile TiO₂, stress-free", "1000 over the mean static permittivity": {"r²SCAN+rVV10": 1.7, "PBEsol": 4.3, "LDA": 2.6, "methods_agree_on_the_sign": "yes"}, "the permittivity between fields of ±1 MV/cm along the most polarisable axis": {"r²SCAN+rVV10": -158.0, "PBEsol": -246.0, "LDA": -137.0, "methods_agree_on_the_sign": "yes"}, "the gap, in eV": {"r²SCAN+rVV10": -0.02, "PBEsol": -0.01, "LDA": -0.07, "HSE06": -0.03, "dielectric-dependent hybrid": 0.09, "methods_agree_on_the_sign": "no"}}, "r²SCAN+rVV10_structure": {"cell_A": [[4.636, 4.636, 5.915], [4.621, 4.621, -5.892], [-4.566, 4.552, -5.903]], "fractional_positions": {"Ti": "0.1224 0.3739 0.0101; 0.9992 0.9992 0.9999; 0.3762 0.1252 0.0046; 0.1274 0.8596 0.5000; 0.9941 0.4959 0.5000; 0.3780 0.6193 0.5000; 0.6227 0.3822 0.5000; 0.8694 0.1243 0.5000; 0.2489 0.7483 0.0001; 0.6123 0.8840 0.9899; 0.4993 0.4991 0.0001; 0.8716 0.6297 0.9954; 0.7488 0.2484 0.9999; 0.7550 0.7493 0.5000", "P": "0.2185 0.2308 0.5000", "In": "0.4953 0.0057 0.5000", "O": "0.1014 0.1046 0.5000; 0.2274 0.2661 0.6768; 0.4316 0.0614 0.6816; 0.0506 0.4429 0.3232; 0.1018 0.5974 0.0021; 0.2500 0.2430 0.3184; 0.1590 0.1507 0.0088; 0.3507 0.3447 0.0072; 0.5996 0.0995 0.9979; 0.0304 0.9745 0.8052; 0.2763 0.7215 0.8043; 0.1536 0.6468 0.5000; 0.3397 0.8427 0.5000; 0.5277 0.4720 0.8057; 0.2220 0.7777 0.1943; 0.4148 0.4085 0.5000; 0.6025 0.6039 0.5000; 0.7836 0.2245 0.8060; 0.4776 0.5305 0.1940; 0.6598 0.1611 0.5000; 0.8554 0.3487 0.5000; 0.7253 0.2797 0.1948; 0.9721 0.0257 0.1957; 0.7428 0.7635 0.7066; 0.9807 0.5228 0.6981; 0.5363 0.9700 0.2934; 0.4049 0.8997 0.0034; 0.7827 0.7208 0.3019; 0.6502 0.6594 0.9912; 0.8435 0.8519 0.9928; 0.9015 0.4031 0.9966; 0.9053 0.9060 0.5000"}}, "notes_on_the_results": {"doubts": ["In r²SCAN+rVV10, PBEsol and the LDA the cell is polar, so its permittivity may be a frozen ferroelectric's, and far from that at room temperature."]}, "run_times": ["a search with the learned potential PET-MAD, 3 runs (48 atoms): 219 to 235 s each on 16 vCPUs (AMD EPYC, Intel Xeon).", "a search with the learned potential PET-MAD, 3 runs (48 atoms): 255 to 458 s each on 32 vCPUs (AMD EPYC, Intel Xeon).", "PBEsol relaxation in VASP, 17 runs (48 atoms): 160 to 1,233 s each on 32 vCPUs (AMD EPYC, Intel Xeon).", "PBEsol forces on displaced atoms in VASP, 21 runs (48 atoms): 1,215 to 4,150 s each on 32 vCPUs (AMD EPYC, Intel Xeon).", "r²SCAN+rVV10 relaxation in VASP, 5 runs (48 atoms): 544 to 1,829 s each on 32 vCPUs (AMD EPYC).", "PBEsol permittivity and Born charges by perturbation theory in VASP, 3 runs (48 atoms): 2,850 to 10,647 s each on 32 vCPUs (AMD EPYC, Intel Xeon).", "r²SCAN+rVV10 forces on displaced atoms in VASP, 14 runs (48 atoms): 846 to 2,140 s each on 32 vCPUs (AMD EPYC, Intel Xeon).", "r²SCAN+rVV10 relaxation under constant forces in VASP, 6 runs (48 atoms): 1,381 to 3,778 s each on 32 vCPUs (AMD EPYC).", "r²SCAN+rVV10 levels on a fine mesh in VASP (48 atoms): 1,347 s on 32 vCPUs (AMD EPYC).", "PBEsol relaxation under constant forces in VASP, 2 runs (48 atoms): 1,053 to 1,173 s each on 32 vCPUs (AMD EPYC).", "PBEsol levels on a fine mesh in VASP, 4 runs (48 atoms): 463 to 1,206 s each on 32 vCPUs (AMD EPYC, Intel Xeon).", "LDA relaxation in VASP, 3 runs (48 atoms): 276 to 942 s each on 32 vCPUs (AMD EPYC).", "LDA forces on displaced atoms in VASP, 8 runs (48 atoms): 211 to 1,846 s each on 32 vCPUs (AMD EPYC, Intel Xeon).", "LDA permittivity and Born charges by perturbation theory in VASP (48 atoms): 3,144 s on 32 vCPUs (Intel Xeon).", "LDA relaxation under constant forces in VASP, 2 runs (48 atoms): 627 to 686 s each on 32 vCPUs (AMD EPYC).", "LDA levels on a fine mesh in VASP (48 atoms): 774 s on 32 vCPUs (AMD EPYC).", "HSE06 single point in VASP, 3 runs (48 atoms): 1,606 to 2,409 s each on 32 vCPUs (AMD EPYC).", "dielectric-dependent hybrid single point in VASP (48 atoms): 1,757 s on 32 vCPUs (AMD EPYC)."]}